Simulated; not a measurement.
{"formula": "CsCoCl3·2H2O", "space_group": "Pcca", "property": "phonon spectrum", "method": {"name": "harmonic phonons by finite displacements in r²SCAN+U", "program": "The DFT code for the forces and phonopy 4.13 for the interpolation, with our own scripts for the force constants and sums", "known_error": "In our tests of r²SCAN on magnetic insulators, mostly with a U, the highest optical frequency at Γ, without any longitudinal shift, was typically 1% from the measured one and at worst 35% (17 crystals), and the entropy, which lacks the spins' part, up to 22% too low (4)."}, "notes": ["The force constants are from frozen waves at 8 distinct wavevectors, on a superlattice that is at least 14 Å across.", "The LO–TO splitting is from Born charges and ε∞ found by perturbation theory with PBEsol+U, on the crystal as relaxed in PBEsol+U, with a U of 3.32 eV on Co, so the longitudinal modes and the highest frequency are less sure than the rest.", "The optical frequencies at Γ are without the shift of the longitudinal modes.", "The sums over the modes are given whether or not the crystal survives to each temperature, and leave out anharmonicity, thermal expansion and the spins' part.", "An instability between the calculated wavevectors could be missed, as could a weak one to a uniform strain.", "The Debye temperature is that of a Debye spectrum with the same mean frequency, and can lie far from the usual one, which rests on the sound waves.", "The dispersion's lines are in the reciprocal axes of the conventional cell, and run from Γ up to the wave that doubles the primitive cell. A point with * is interpolated, which is least sure for the lowest branches, and can make a real mode imaginary. At ζ = 0 the longitudinal modes have their shift for that direction. Only the lowest and the highest modes are listed, and … stands for the rest.", "Wavevectors q are in the reciprocal axes of the conventional cell.", "The remaining notes are on the crystal's structure and ground state.", "In our tests on five chlorides and bromides, the gap in r²SCAN with a U was up to 1.5 eV too narrow.", "r²SCAN+U can choose the wrong magnetic order, or give one to a crystal that really has none."], "values": {"has_imaginary_modes": false, "highest_frequency_cm-1": 3556, "optical_frequencies_at_gamma_cm-1": [29, 33, 34, 41, 43, 43, 45, 46, 49, 52, 67, 68, 69, 74, 77, 78, 81, 81, 83, 93, 97, 101, 107, 110, 112, 114, 116, 117, 122, 122, 123, 125, 131, 135, 137, 139, 142, 142, 150, 151, 153, 156, 158, 159, 161, 162, 163, 171, 173, 179, 182, 183, 188, 197, 198, 198, 201, 206, 209, 211, 212, 213, 214, 223, 223, 225, 231, 235, 239, 241, 242, 244, 246, 326, 334, 335, 338, 354, 355, 356, 359, 501, 502, 504, 505, 506, 513, 527, 535, 663, 664, 668, 670, 683, 684, 712, 716, 717, 718, 731, 731, 741, 744, 762, 763, 1626, 1627, 1628, 1628, 1631, 1632, 1636, 1649, 3432, 3438, 3439, 3443, 3445, 3447, 3452, 3456, 3496, 3498, 3498, 3504, 3518, 3524, 3524, 3545], "highest_longitudinal_frequency_at_gamma_cm-1": 3556, "frequencies_at_zone_boundary_cm-1": {"q = (0, 0, 1/2)": [20, 20, 22, 22, 38, 38, 42, 42, 43, 43, 48, 48, 58, 58, 69, 69, 79, 79, 79, 79, 85, 85, 92, 92, 97, 97, 113, 113, 115, 115, 122, 122, 124, 124, 128, 128, 131, 131, 144, 144, 148, 148, 153, 153, 155, 155, 162, 162, 164, 164, 173, 173, 185, 185, 186, 186, 199, 199, 199, 199, 211, 211, 212, 212, 219, 219, 223, 223, 231, 231, 237, 237, 241, 241, 246, 246, 330, 330, 338, 338, 355, 355, 357, 357, 501, 501, 505, 505, 509, 509, 535, 535, 664, 664, 671, 671, 684, 684, 714, 714, 717, 717, 732, 732, 743, 743, 762, 762, 1627, 1627, 1627, 1627, 1632, 1632, 1646, 1646, 3437, 3437, 3442, 3442, 3444, 3444, 3455, 3455, 3497, 3497, 3501, 3501, 3521, 3521, 3547, 3547], "q = (1/2, 0, 0)": [23, 23, 30, 30, 36, 36, 46, 46, 48, 48, 54, 54, 59, 59, 70, 70, 75, 75, 75, 75, 88, 88, 96, 96, 96, 96, 102, 102, 107, 107, 113, 113, 132, 132, 132, 132, 143, 143, 151, 151, 153, 153, 153, 153, 157, 157, 159, 159, 169, 169, 169, 169, 184, 184, 189, 189, 197, 197, 197, 197, 199, 199, 207, 207, 217, 217, 218, 218, 228, 228, 229, 229, 254, 254, 259, 259, 330, 330, 336, 336, 356, 356, 357, 357, 504, 504, 508, 508, 523, 523, 527, 527, 665, 665, 666, 666, 696, 696, 696, 696, 731, 731, 732, 732, 749, 749, 751, 751, 1628, 1628, 1630, 1630, 1632, 1632, 1639, 1639, 3436, 3436, 3437, 3437, 3453, 3453, 3462, 3462, 3508, 3508, 3511, 3511, 3523, 3523, 3524, 3524], "q = (0, 1/2, 0)": [27, 29, 31, 33, 39, 40, 42, 46, 48, 49, 54, 56, 61, 61, 62, 66, 66, 73, 75, 88, 88, 93, 98, 103, 103, 107, 108, 113, 115, 116, 118, 121, 123, 123, 126, 131, 137, 137, 138, 139, 141, 151, 152, 153, 156, 158, 160, 161, 162, 162, 170, 176, 180, 180, 188, 189, 197, 197, 201, 205, 207, 210, 210, 211, 214, 215, 224, 224, 224, 231, 232, 237, 242, 243, 244, 249, 325, 331, 331, 331, 356, 356, 359, 362, 502, 504, 505, 512, 513, 514, 518, 522, 678, 681, 682, 687, 690, 705, 710, 719, 720, 720, 732, 733, 741, 741, 759, 761, 1626, 1627, 1627, 1628, 1631, 1634, 1636, 1646, 3433, 3436, 3439, 3444, 3446, 3446, 3448, 3456, 3497, 3498, 3499, 3502, 3519, 3521, 3528, 3534], "q = (1/2, 0, 1/2)": [29, 29, 29, 29, 41, 41, 41, 41, 50, 50, 50, 50, 68, 68, 68, 68, 75, 75, 75, 75, 88, 88, 88, 88, 101, 101, 101, 101, 109, 109, 109, 109, 132, 132, 132, 132, 147, 147, 147, 147, 152, 152, 152, 152, 156, 156, 156, 156, 175, 175, 175, 175, 184, 184, 184, 184, 197, 197, 197, 197, 203, 203, 203, 203, 219, 219, 219, 219, 228, 228, 228, 228, 255, 255, 255, 255, 334, 334, 334, 334, 356, 356, 356, 356, 505, 505, 505, 505, 524, 524, 524, 524, 666, 666, 666, 666, 696, 696, 696, 696, 732, 732, 732, 732, 749, 749, 749, 749, 1628, 1628, 1628, 1628, 1636, 1636, 1636, 1636, 3437, 3437, 3437, 3437, 3456, 3456, 3456, 3456, 3509, 3509, 3509, 3509, 3523, 3523, 3523, 3523], "q = (0, 1/2, 1/2)": [32, 32, 33, 33, 41, 41, 46, 46, 49, 49, 50, 50, 62, 62, 63, 63, 70, 70, 86, 86, 88, 88, 97, 97, 99, 99, 114, 114, 116, 116, 122, 122, 123, 123, 128, 128, 133, 133, 144, 144, 147, 147, 151, 151, 158, 158, 162, 162, 164, 164, 172, 172, 180, 180, 186, 186, 198, 198, 202, 202, 208, 208, 212, 212, 217, 217, 224, 224, 226, 226, 234, 234, 242, 242, 247, 247, 328, 328, 331, 331, 356, 356, 361, 361, 503, 503, 507, 507, 516, 516, 520, 520, 680, 680, 688, 688, 693, 693, 714, 714, 719, 719, 733, 733, 740, 740, 760, 760, 1626, 1626, 1627, 1627, 1633, 1633, 1641, 1641, 3436, 3436, 3440, 3440, 3445, 3445, 3452, 3452, 3498, 3498, 3500, 3500, 3524, 3524, 3529, 3529], "q = (1/2, 1/2, 0)": [35, 35, 37, 37, 39, 39, 43, 43, 52, 52, 55, 55, 58, 58, 70, 70, 74, 74, 78, 78, 93, 93, 97, 97, 100, 100, 104, 104, 107, 107, 114, 114, 132, 132, 133, 133, 140, 140, 150, 150, 151, 151, 154, 154, 156, 156, 160, 160, 167, 167, 168, 168, 184, 184, 192, 192, 195, 195, 198, 198, 198, 198, 202, 202, 217, 217, 222, 222, 228, 228, 228, 228, 253, 253, 253, 253, 328, 328, 332, 332, 358, 358, 359, 359, 504, 504, 509, 509, 516, 516, 523, 523, 679, 679, 690, 690, 698, 698, 698, 698, 730, 730, 732, 732, 748, 748, 750, 750, 1628, 1628, 1631, 1631, 1631, 1631, 1638, 1638, 3439, 3439, 3439, 3439, 3448, 3448, 3452, 3452, 3508, 3508, 3511, 3511, 3514, 3514, 3521, 3521], "q = (1/2, 1/2, 1/2)": [37, 37, 37, 37, 41, 41, 41, 41, 56, 56, 56, 56, 67, 67, 67, 67, 75, 75, 75, 75, 92, 92, 92, 92, 104, 104, 104, 104, 110, 110, 110, 110, 132, 132, 132, 132, 147, 147, 147, 147, 150, 150, 150, 150, 160, 160, 160, 160, 170, 170, 170, 170, 185, 185, 185, 185, 197, 197, 197, 197, 200, 200, 200, 200, 219, 219, 219, 219, 228, 228, 228, 228, 253, 253, 253, 253, 330, 330, 330, 330, 358, 358, 358, 358, 505, 505, 505, 505, 521, 521, 521, 521, 684, 684, 684, 684, 698, 698, 698, 698, 731, 731, 731, 731, 748, 748, 748, 748, 1629, 1629, 1629, 1629, 1635, 1635, 1635, 1635, 3439, 3439, 3439, 3439, 3450, 3450, 3450, 3450, 3510, 3510, 3510, 3510, 3518, 3518, 3518, 3518]}, "dispersion_cm-1": {"(ζ, 0, 0)": {"ζ = 0": [0, 0, 0, 29, 33, 37, 41, 43, 43, 45, 46, 49, 52, 67, 69, 69, 74, "…", 3504, 3518, 3524, 3524, 3524, 3545], "ζ = 1/4*": [14, 16, 29, 32, 35, 39, 43, 46, 46, 46, 50, 51, 54, 65, 66, "…", 3515, 3520, 3523, 3524, 3539], "ζ = 1/2": [23, 23, 30, 30, 36, 36, 46, 46, 48, 48, 54, 54, 59, 59, 70, 70, 75, 75, 75, 75, 88, 88, 96, 96, 96, 96, 102, 102, 107, 107, "…", 3462, 3462, 3508, 3508, 3511, 3511, 3523, 3523, 3524, 3524]}, "(0, ζ, 0)": {"ζ = 0": [0, 0, 0, 29, 33, 34, 41, 43, 43, 46, 47, 49, 52, 67, 68, 69, 74, "…", 3498, 3505, 3518, 3524, 3524, 3545], "ζ = 1/4*": [15, 18, 31, 34, 36, 40, 41, 43, 45, 47, 48, 51, 51, 60, 66, "…", 3504, 3518, 3523, 3525, 3540], "ζ = 1/2": [27, 29, 31, 33, 39, 40, 42, 46, 48, 49, 54, 56, 61, 61, 62, "…", 3502, 3519, 3521, 3528, 3534]}, "(0, 0, ζ)": {"ζ = 0": [0, 0, 0, 29, 33, 34, 41, 43, 43, 45, 46, 49, 57, 67, 68, 69, 74, "…", 3504, 3518, 3524, 3545, 3556], "ζ = 1/4*": [10, 12, 25, 28, 28, 36, 40, 42, 44, 45, 47, 48, 57, 66, 68, "…", 3503, 3519, 3523, 3545, 3553], "ζ = 1/2": [20, 20, 22, 22, 38, 38, 42, 42, 43, 43, 48, 48, 58, 58, 69, 69, 79, 79, 79, 79, 85, 85, 92, 92, 97, 97, 113, 113, 115, 115, "…", 3455, 3455, 3497, 3497, 3501, 3501, 3521, 3521, 3547, 3547]}}, "density_of_states": {"bin_width_cm-1": 200, "percent_of_modes": [45, 18, 6, 12, 0, 0, 0, 0, 6, 0, 0, 0, 0, 0, 0, 0, 0, 12]}, "mean_frequency_cm-1": 738, "mean_frequency_by_element_cm-1": {"Cs": 51, "Co": 164, "O": 399, "H": 1664, "Cl": 150}, "debye_temperature_of_the_mean_frequency_K": 1416, "widest_gap_cm-1": 1783, "branch_groups": [{"branches": 76, "range_cm-1": [0, 268], "kinetic_energy_percent": {"Cl": 47, "O": 21, "Cs": 16, "Co": 14}}, {"branches": 4, "range_cm-1": [325, 338], "kinetic_energy_percent": {"O": 69, "Co": 21}}, {"branches": 4, "range_cm-1": [354, 362], "kinetic_energy_percent": {"O": 74, "Co": 14}}, {"branches": 8, "range_cm-1": [501, 535], "kinetic_energy_percent": {"H": 96}}, {"branches": 12, "range_cm-1": [663, 734], "kinetic_energy_percent": {"H": 93}}, {"branches": 4, "range_cm-1": [740, 763], "kinetic_energy_percent": {"H": 96}}, {"branches": 8, "range_cm-1": [1626, 1649], "kinetic_energy_percent": {"H": 93}}, {"branches": 8, "range_cm-1": [3432, 3474], "kinetic_energy_percent": {"H": 95}}, {"branches": 8, "range_cm-1": [3496, 3556], "kinetic_energy_percent": {"H": 93}}], "zero_point_energy_meV_per_atom": 137.3, "vibrational_free_energy_meV_per_atom": {"50 K": 137, "100 K": 133, "200 K": 119, "298 K": 97, "600 K": -3, "1000 K": -182}, "vibrational_entropy_J_per_K_mol_atoms": {"50 K": 3.7, "100 K": 9.3, "200 K": 18.2, "298 K": 24.6, "600 K": 37.7, "1000 K": 48.2}, "isochoric_heat_capacity_J_per_K_mol_atoms": {"50 K": 5.6, "100 K": 10.6, "200 K": 15.0, "298 K": 17.1, "600 K": 19.9, "1000 K": 21.5}, "isochoric_specific_heat_at_298_K_J_per_g_K": 0.564, "mean_on_site_force_constant_N_per_m": {"Cs": 25, "Co": 126, "O": 566, "H": 263, "Cl": 55}, "rms_displacement_along_one_axis_at_298_K_Å": {"Cs": 0.18, "Co": 0.129, "O": 0.156, "H": 0.203, "Cl": 0.145}, "rms_displacement_along_one_axis_at_0_K_Å": {"Cs": 0.054, "Co": 0.051, "O": 0.076, "H": 0.146, "Cl": 0.063}, "rms_displacement_by_axis_at_298_K_Å": {"Cs": {"a": 0.179, "b": 0.17, "c": 0.19}, "Co": {"a": 0.12, "b": 0.136, "c": 0.13}, "O": {"a": 0.143, "b": 0.169, "c": 0.154}, "H": {"a": 0.182, "b": 0.227, "c": 0.197}, "Cl": {"a": 0.13, "b": 0.164, "c": 0.14}}}, "structure": {"cell": {"a": 8.841, "b": 7.208, "c": 11.461}, "sites": [["Cs", "4d", 0.25, 0, 0.1476], ["Co", "4c", 0, 0.4779, 0.25], ["O", "8f", 0.0653, 0.3097, 0.8652], ["H", "8f", 0.0201, 0.3162, 0.9429], ["H", "8f", 0.1748, 0.3025, 0.8777], ["Cl", "4e", 0.25, 0.5, 0.1521], ["Cl", "8f", 0.0868, 0.241, 0.389]], "relaxed_in": "r²SCAN+U (U = 2.3 eV on Co)", "starting_structure": "a calculated one from the Materials Cloud three-dimensional crystals database, as copied in the data set Massive Atomic Diversity"}, "ground_state": {"method": "r²SCAN+U", "program": "dft", "energy_above_hull_meV_per_atom": 0, "magnetic_order": "antiferromagnetic"}, "notes_on_the_results": {"notes": ["The zone's boundary is listed only where a wave doubles the cell. The softest mode there has 41% of its kinetic energy on Cs, 31% on Cl and 18% on Co, and moves the atoms mostly along b.", "The forces are those of its calculated antiferromagnetic order at 0 K."]}, "run_times": {"this_property": ["r²SCAN+U single point, 157 runs (spin-polarised): from 37 s (44 atoms, 16 k-points) to 2.4 min (88 atoms, 8 k-points) on 16 vCPUs (AMD EPYC), summing to 3.4 h.", "PBEsol+U single point, 2 runs (44 atoms, 18 k-points, spin-polarised): 58 to 61 s each on 4 vCPUs (AMD EPYC).", "PBEsol+U single point (44 atoms, 72 k-points, spin-polarised): 42 s on 16 vCPUs (AMD EPYC).", "PBEsol+U search for the lowest filling of the orbitals (44 atoms, 4 k-points, spin-polarised, light settings): 4.6 min on 4 vCPUs (AMD EPYC).", "PBEsol+U relaxation (44 atoms, 18 k-points, spin-polarised, 7 steps): 43 s on 16 vCPUs (AMD EPYC).", "PBEsol+U single point with band energies, 2 runs (44 atoms, 72 k-points, spin-polarised): 67 s (bands at 16 k-points) and 73 s (bands at 44 k-points) on 16 vCPUs (AMD EPYC).", "PBEsol+U DFPT permittivity and Born charges with their ground state (44 atoms, 24 k-points, 32-point k-mesh for the field's response in a reduced basis, spin-polarised): 8.3 min on 16 vCPUs (AMD EPYC).", "phonopy, phonon spectrum and thermal properties from given force constants (44 atoms): 9 s on 4 vCPUs (AMD EPYC).", "phonopy, phonon density of states from given force constants (44 atoms): 4 s on 4 vCPUs (AMD EPYC).", "phonopy, phonon dispersion from given force constants (44 atoms): 2 s on 4 vCPUs (AMD EPYC).", "Together these used 58 vCPU-hours."]}}